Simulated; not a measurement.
{"formula": "B4C", "space_group": "Cm", "property": "the elastic constants, and the bulk, shear and Young's moduli, in a hybrid", "method": {"name": "small strains in a hybrid, starting from the crystal as relaxed in r²SCANh", "program": "dft", "run_in": "r²SCANh", "as_run": ["The DFT code strained the relaxed crystal in r²SCANh. Its stresses are corrected for a coarse k-mesh by runs of r²SCAN."], "by_quantity": ["elastic constant C₁₁, elastic constant C₁₂, elastic constant C₁₃, elastic constant C₃₃, elastic constant C₄₄, elastic constant C₆₆: r²SCANh; in the model cell's axes, which needn't be the real crystal's"], "in_general": "The crystal is strained slightly along each independent direction, in the hybrid that relaxed it and its own magnetic order. Each cell's atoms are relaxed on a coarse k-mesh, and r²SCAN's change of stress on a fine one corrects for that, except in a magnetic or correlated insulator, or where a strain nearly closes r²SCAN's gap. The moduli are Hill's means at 0 K. The DFT code relaxes the crystal and each strained cell's atoms, and gives the stresses. Our own scripts combine them and fit the constants.", "caveats": ["Real boron carbide has mostly B₁₁C icosahedra and C–B–C chains, and is rhombohedral because the C takes different places in different icosahedra. In this ordered monoclinic model it always takes the same."]}, "notes": ["The DFT code strained the relaxed crystal in r²SCANh. Its stresses are corrected for a coarse k-mesh by runs of r²SCAN."], "structure": {"cell": {"a": 8.737, "b": 5.586, "c": 5.037, "beta": 118.8}, "sites": [["B", "2a", 0, 0, 0], ["B", "2a", 0.1853, 0, 0.6572], ["B", "2a", 0.3835, 0, 0.6314], ["B", "2a", 0.694, 0, 0.8084], ["B", "4b", 0.0249, 0.1624, 0.3241], ["B", "4b", 0.1328, 0.2567, 0.1186], ["B", "4b", 0.251, 0.2543, 0.5143], ["B", "4b", 0.3567, 0.1609, 0.3041], ["C", "2a", 0.1965, 0, 0.9947], ["C", "2a", 0.573, 0, 0.9236], ["C", "2a", 0.8177, 0, 0.7008]], "relaxed_in": "r²SCANh", "starting_structure": "a calculated one from the Materials Project"}, "values": {"bulk_modulus_in_GPa": 250, "shear_modulus_in_GPa": 217, "Young's_modulus_in_GPa": 505}, "notes_on_the_results": {"notes": ["Elastic constants in GPa (atoms relaxed under strains of about 1%, x along a and y in the plane of a and b): C₁₁ = 531, C₁₂ = 98.4, C₁₃ = 93.2, C₂₂ = 580, C₂₃ = 89.5, C₃₃ = 587, C₄₄ = 220, C₅₅ = 210, C₆₆ = 202, C₁₅ = −34.8, C₂₅ = 50.2, C₃₅ = 36.7, C₄₆ = 36.4.", "A polycrystal, by Hill's mean: bulk modulus 250 GPa, shear modulus 217 GPa, Young's modulus 505 GPa, Poisson's ratio 0.16.", "Held at the hybrid's lattice and not its own, and with its atoms relaxed, r²SCAN gives a bulk modulus of 250 GPa and a shear modulus of 213 GPa."]}, "run_times": {"this_calculation": ["r²SCAN relaxation in a fixed cell for the elastic constants, 9 runs (15 atoms, 180 k-points): from 10 s (5 steps) to 44 s (6 steps) on 16 vCPUs, summing to 3.0 min.", "r²SCANh relaxation in a fixed cell for the elastic constants, 8 runs (15 atoms, 3×3×3 k-mesh, 3 steps): 21 to 44 s each on 16 vCPUs, summing to 4.8 min.", "r²SCAN single point for the elastic constants, 16 runs (15 atoms): from 3 s (3×3×3 k-mesh) to 16 s (180 k-points) on 4 vCPUs (AMD EPYC), summing to 1.7 min.", "Together these used 2.2 vCPU-hours."]}}